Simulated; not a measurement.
{"formula": "FrTaN2", "space_group": "I-42d", "property": "relaxed structure and formation energy", "method": {"name": "r²SCAN", "program": "dft", "known_error": "On compounds other than oxides and halides in our tests, it missed measured formation enthalpies by 0.06 eV per atom and volumes by 1.6% on average."}, "notes": ["A learned potential took the relaxation's first steps, and DFT finished it. No distortion of lower symmetry was looked for, except any that an order of spins or orbitals brings, so the crystal may be unstable against one.", "The values with spin–orbit coupling rest on a further run, with no atom moved. All the others leave it out.", "The hull is built from a list of measured and predicted phases of these elements, in the same method. Most of those were relaxed by a learned potential and then loosely by DFT, which in a few left the potential's cell as it was.", "The formation energy is relative to bcc Fr (a calculated form, as the solid has never been made), bcc Ta and N₂ molecules.", "Nearly all the compounds of Fr from which the hull is built are copies of like elements' compounds, so a missing competing phase is likelier than usual.", "Francium has no stable isotope, so this crystal is radioactive.", "The gap in r²SCAN is typically 20 to 30% too narrow, by our tests."], "structure": {"cell": {"a": 6.298, "c": 8.91}, "sites": [["Fr", "4a", 0, 0, 0], ["Ta", "4b", 0, 0, 0.5], ["N", "8d", 0.4877, 0.25, 0.125]], "relaxed_in": "r²SCAN", "before_relaxation": {"source": "a guess, made by putting other elements into another crystal's structure, with its cell estimated from like compounds, by learned potentials and a fit to DFT's volumes", "space_group": "I-42d", "cell": {"a": 6.282, "c": 8.926}, "sites": [["Fr", "4a", 0, 0, 0], ["Ta", "4b", 0, 0, 0.5], ["N", "8d", 0.4441, 0.25, 0.125]]}}, "values": {"formation_energy_eV_per_atom": -1.084, "energy_above_hull_meV_per_atom": 0, "band_gap_eV": 2.51, "gap_is_direct": false, "least_direct_gap_eV": 2.52, "density_g_per_cm3": 8.12, "volume_Å3_per_atom": 22.09, "magnetic_order": "none", "formation_energy_with_spin_orbit_eV_per_atom": -1.082, "band_gap_with_spin_orbit_eV": 2.44, "least_direct_gap_with_spin_orbit_eV": 2.44, "dimensions_of_bonding": 3, "is_polar": false, "nearest_neighbours_Å": {"Ta–N": 1.93, "Fr–N": 3.63}, "neighbours": {"Fr": "12 N (4 at 3.63, 4 at 3.69 and 4 at 3.76 Å)", "Ta": "4 N at 1.93 Å [TaN₄ tetrahedron]", "N": "2 Ta at 1.93 Å (175° apart) and 6 Fr (2 at 3.63, 2 at 3.69 and 2 at 3.76 Å)"}, "shortest_distances_of_other_pairs_Å": {"Fr–Fr": 3.86, "Fr–Ta": 3.86, "Ta–Ta": 3.86}, "lowest_mixture_of_other_formulas": [{"formula": "Ta3N5", "space_group": "Cmcm", "share_of_atoms": 0.667, "formation_energy_eV_per_atom": -1.274, "structure_is_from": "the Materials Project"}, {"formula": "Fr", "share_of_atoms": 0.208}, {"formula": "FrN2", "space_group": "Cmcm", "share_of_atoms": 0.125, "formation_energy_eV_per_atom": -0.155, "structure_is_by_analogy": true}], "energy_above_that_mixture_meV_per_atom": -216}, "notes_on_the_results": {"notes": ["Through its 4 N, Ta shares corners with 4 Ta (Ta–N–Ta 175°). That count leaves out Fr.", "Another structure of this formula, one built by analogy with a form of CsNbN₂, in space group Fd-3m, is level with the crystal, and has nearly the same volume.", "No moments survive from a start with parallel spins.", "The band gap is indirect, from the zone-boundary point k = (0.5, 0, 0.5) to a point near k = (0, 0, 0.1). The least direct gap lies at Γ. Here k is in the reciprocal axes of the conventional cell."]}, "run_times": {"relaxation_and_ground_state": ["The learned potential PET-MAD, first guess at the structure, which DFT may not use (8 atoms): 15 s on 4 vCPUs (AMD EPYC).", "r²SCAN single point, 2 runs (8 atoms, 75 k-points): 6 s and 43 s (spin-polarised) on 4 vCPUs (Intel Xeon).", "r²SCAN relaxation, 3 runs (8 atoms): from 25 s (75 k-points, 3 steps) to 75 s (75 k-points, 9 steps) on 4 vCPUs (Intel Xeon), summing to 2.4 min.", "r²SCAN single point with band energies, 2 runs (8 atoms, 75 k-points): 21 s (bands at 19 k-points) and 40 s (bands at 59 k-points) on 4 vCPUs (Intel Xeon).", "r²SCAN+SOC single point with band energies (8 atoms, 75 k-points, bands at 10 k-points): 79 s on 4 vCPUs (Intel Xeon).", "Together these used 23 vCPU-minutes."]}}